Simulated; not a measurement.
{"title": "Infrared bands before and after a step. Zn(CH₃)₂(g) + H* → ZnCH₃* + CH₄(g), at a surface P atom on H-covered In₀.₅Ga₀.₅P(001)-2×2", "sort": "exchange with a surface group", "process": "epitaxy on In₀.₅Ga₀.₅P from the vapour, or its doping, pretreatment or contamination", "equation": "Zn(CH₃)₂(g) + H* → ZnCH₃* + CH₄(g)", "surface": "H-covered In₀.₅Ga₀.₅P(001)-2×2: rows of P dimers. One atom of each dimer bears H. The site is a surface P atom. In the equation, * marks a group on the surface.", "molecules": ["dimethylzinc"], "series": [{"series": "exchange with a surface group, as the crystal changes (reaction: Zn(CH₃)₂(g) + H* → ZnCH₃* + CH₄(g); face: (001)-2×2; cover of the other sites: H; at a surface P atom)", "what_changes": "the crystal", "here": "In₀.₅Ga₀.₅P"}, {"series": "exchange with a surface group, as the reaction changes (crystal: In₀.₅Ga₀.₅P; face: (001)-2×2; cover of the other sites: H; at a surface P atom)", "what_changes": "the reaction", "here": "Zn(CH₃)₂(g) + H* → ZnCH₃* + CH₄(g)"}], "method": {"structures": "The slab has 7 atomic layers, and was built at the weighted mean of the r²SCAN+rVV10 lattice constants of GaP and InP. Its atoms are in one fixed random arrangement, apart from the site's, and other arrangements would give other values. Its lowest two layers are held, as is the underside's ending of H on three dangling bonds in four. The top's reconstruction and cover were chosen, and weren't tested against others. A learned potential (or in a few steps a rule) proposed the step's product, and r²SCAN+rVV10 in our DFT code relaxed it and the surface before the step. Lower forms may exist. The periodic cell is 11.32 by 11.32 Å at 90°, with about 10 Å of vacuum along z. For this record each method relaxed all but the 28 held atoms again, in that same cell, by our quasi-Newton optimiser on VASP's forces, to 0.015 eV/Å unless a doubt says otherwise.", "dft": "Plane-wave PAW DFT in VASP 6.6.1, with a cutoff of 520 eV, a 2×2 mesh of k-points shifted from Γ by 0.5 and 0.5 of a step, Gaussian smearing of 0.02 eV, a dipole correction, and no spin unless a note says so. A value is r²SCAN+rVV10's unless it names another method.", "vibrations": "Each method's force constants are from central differences of its forces, at ±0.03 Å, or ±0.015 Å for an H on C, N, O, F or another H. Only the atoms whose positions are listed move: the added and the reacting groups, some other groups whose bond to H the step stretches, shortens or turns, and some of the atoms that hold them. The others are held in place, and atoms that a translation of the slab relates share their constants.", "bands": "A band gathers nearby modes with one assignment, and gives their summed intensity and their mean wavenumber, weighted by the intensities of r²SCAN+rVV10's modes. Another method's modes, and those with every moving H replaced by D, are matched by overlap, and left out where that is poor. Modes under 300 cm⁻¹ aren't given, nor the slab's own, nor most that are dark because like groups move out of phase. A band's coupling is the kinetic energy that the held neighbours would have as free masses, as a share of its own. It's stated from 4%, where the band is less sure, and the band is left out from 8%, or from 30% for a ligand's own motion. Some that are given still lie among the slab's own phonons, and would mix with them.", "assignments": "Our code makes the assignments, by each bond's share of the potential energy and the bends' kinetic energies. Shares are rough for bends, and for bonds in a ring or a bridge, so a name with a share under half is unsure too. “On” lists a group's bonded neighbours, and a dash says nothing of a bond's order. Symmetric and antisymmetric compare a bridge's bonds to like atoms, and otherwise the like bonds of the atom that is named first. A force constant is the Cartesian one between the bond's two atoms, along the bond, and not a valence one.", "intensities": "An intensity is the usual double-harmonic one, per mole of cells, for only the named directions of the field. The normal one is from the slope of the whole cell's dipole, so it includes the slab's screening, and is that for a field in the vacuum. That slope is found from the forces in fields of ±0.1 V/Å. The in-plane one sums both directions, from PBEsol's Born charges by perturbation theory, with no dipole correction. These are rough on so few k-points, and what their sum misses zero by is taken off the slab's own heavy atoms. ", "anharmonicity": "“With anharmonicity” is an estimate for stretches of H, which takes each bond as a Morse oscillator whose exponent is from DFT's forces at ±0.06 Å, with one exponent for all of a carbon's H. It's rough for hydrogen-bonded groups."}, "known_errors": ["Against 31 measured bands of groups on semiconductors, r²SCAN+rVV10's wavenumbers (with anharmonicity for stretches of H, and otherwise harmonic) are a median 0.6% off, or 12 cm⁻¹, with 12 too high. 30 are within 6%, and the worst is 7% off. Of 23 differences of 20 cm⁻¹ or more between like bands, 23 have the right sign, and their median error is 30%. That passed our marks, which were a median of 2.5%, nine in ten within 6%, four signs in five, and differences to 50%.", "Intensities weren't checked on surfaces. In 21 measured bands of 8 small gases, r²SCAN+rVV10's are a median 18% off, and lie between 0.7 and 1.6 times the measured ones, which are themselves unsure by 10 to 20%.", "On 10 structures, letting one more shell of atoms move moved the bands above 1200 cm⁻¹ by a median of under 0.1% (at most 0.9%), and moved or split the lower ones by a median 0.7% (at most 7.4%). The former's intensities of over 10 km/mol changed by a median of under 1% (at most 87%).", "On 10 structures, a cutoff of 800 eV with finer grids (or on a metal a finer k-mesh and semicore shells) moved the bands above 1200 cm⁻¹ by a median 0.4% (at most 0.9%), and moved or split the lower ones by a median 0.2% (at most 2.1%). The former's intensities of over 10 km/mol changed by a median 3% (at most 25%).", "Wavenumbers are unscaled, and are for this one structure at rest, with its periodic images moving in phase. Overtones, Fermi resonances, line widths, temperature, other conformers and sites, and coupling to groups that are held are all left out."], "before_the_step": {"moving_atoms": "PH", "modes_given": "3 of 6", "bands": [{"assignment": "P–H stretch of PH on Ga, In and P", "at": "P4", "modes": 1, "harmonic_per_cm": {"r²SCAN+rVV10": 2398, "rev-vdW-DF2": 2306, "PBEsol": 2325}, "with_anharmonicity_per_cm": 2305, "harmonic_with_D_per_cm": 1723, "normal_intensity_km_per_mol": {"r²SCAN+rVV10": 1.8, "rev-vdW-DF2": 2.5, "PBEsol": 1.4}, "bond_Å": {"r²SCAN+rVV10": 1.414, "rev-vdW-DF2": 1.427, "PBEsol": 1.428}, "force_constant_eV_per_Å2": 20.3}, {"assignment": "bend of PH on Ga, In and P", "at": "P4", "modes": 1, "harmonic_per_cm": {"r²SCAN+rVV10": 753, "rev-vdW-DF2": 719, "PBEsol": 717}, "harmonic_with_D_per_cm": 544, "normal_intensity_km_per_mol": {"r²SCAN+rVV10": 0.1, "rev-vdW-DF2": 0.1, "PBEsol": 0.1}}, {"assignment": "bend of PH on Ga, In and P", "at": "P4", "modes": 1, "harmonic_per_cm": {"r²SCAN+rVV10": 591, "rev-vdW-DF2": 569, "PBEsol": 565}, "harmonic_with_D_per_cm": 437, "normal_intensity_km_per_mol": {"r²SCAN+rVV10": 0.0, "rev-vdW-DF2": 0.0, "PBEsol": 0.0}}], "agreement": "rev-vdW-DF2's wavenumbers lie a mean 4.0% below r²SCAN+rVV10's, and it agrees on the order of 1 of 1 pair of bands 20 to 200 cm⁻¹ apart. PBEsol's wavenumbers lie a mean 4.1% below r²SCAN+rVV10's, and it agrees on the order of 1 of 1 pair of bands 20 to 200 cm⁻¹ apart.", "positions_Å": "P4 6.30 4.95 13.83; H71 6.51 4.58 15.18"}, "after_the_step": {"moving_atoms": "ZnPCH₃", "modes_given": "10 of 18", "bands": [{"assignment": "antisymmetric C–H stretch of CH₃ on Zn", "at": "C78", "modes": 2, "harmonic_per_cm": {"r²SCAN+rVV10": 3111, "rev-vdW-DF2": 3036, "PBEsol": 3056}, "with_anharmonicity_per_cm": 2983, "harmonic_with_D_per_cm": 2302, "normal_intensity_km_per_mol": {"r²SCAN+rVV10": 1.4, "rev-vdW-DF2": 1.4, "PBEsol": 0.6}, "in_plane_intensity_km_per_mol": {"PBEsol": 8.4}, "bond_Å": {"r²SCAN+rVV10": 1.092, "rev-vdW-DF2": 1.1, "PBEsol": 1.102}, "force_constant_eV_per_Å2": 30.5}, {"assignment": "symmetric C–H stretch of CH₃ on Zn", "at": "C78", "modes": 1, "harmonic_per_cm": {"r²SCAN+rVV10": 3018, "rev-vdW-DF2": 2949, "PBEsol": 2961}, "with_anharmonicity_per_cm": 2890, "harmonic_with_D_per_cm": 2163, "normal_intensity_km_per_mol": {"r²SCAN+rVV10": 8.9, "rev-vdW-DF2": 8.2, "PBEsol": 5.2}, "in_plane_intensity_km_per_mol": {"PBEsol": 1.0}, "bond_Å": {"r²SCAN+rVV10": 1.092, "rev-vdW-DF2": 1.1, "PBEsol": 1.102}, "force_constant_eV_per_Å2": 30.5}, {"assignment": "antisymmetric deformation of CH₃ on Zn", "at": "C78", "modes": 2, "harmonic_per_cm": {"r²SCAN+rVV10": 1436, "rev-vdW-DF2": 1397, "PBEsol": 1371}, "harmonic_with_D_per_cm": 1039, "normal_intensity_km_per_mol": {"r²SCAN+rVV10": 0.1, "rev-vdW-DF2": 0.1, "PBEsol": 0.1}, "in_plane_intensity_km_per_mol": {"PBEsol": 5.3}}, {"assignment": "umbrella of CH₃ on Zn", "at": "C78", "modes": 1, "harmonic_per_cm": {"r²SCAN+rVV10": 1180, "rev-vdW-DF2": 1152, "PBEsol": 1130}, "harmonic_with_D_per_cm": 922, "normal_intensity_km_per_mol": {"r²SCAN+rVV10": 0.1, "rev-vdW-DF2": 0.1, "PBEsol": 0.3}, "in_plane_intensity_km_per_mol": {"PBEsol": 1.4}}, {"assignment": "rock of CH₃ on Zn", "at": "C78", "modes": 2, "harmonic_per_cm": {"r²SCAN+rVV10": 688, "rev-vdW-DF2": 682, "PBEsol": 669}, "range_per_cm": [682, 690], "harmonic_with_D_per_cm": 524, "normal_intensity_km_per_mol": {"r²SCAN+rVV10": 5.2, "rev-vdW-DF2": 4.4, "PBEsol": 4.8}, "in_plane_intensity_km_per_mol": {"PBEsol": 72}}, {"assignment": "Zn–C stretch of CH₃ on Zn", "at": "C78", "modes": 1, "harmonic_per_cm": {"r²SCAN+rVV10": 588, "rev-vdW-DF2": 563, "PBEsol": 581}, "harmonic_with_D_per_cm": 539, "normal_intensity_km_per_mol": {"r²SCAN+rVV10": 15, "rev-vdW-DF2": 14, "PBEsol": 14}, "in_plane_intensity_km_per_mol": {"PBEsol": 8.1}, "bond_Å": {"r²SCAN+rVV10": 1.916, "rev-vdW-DF2": 1.929, "PBEsol": 1.91}, "force_constant_eV_per_Å2": 12.8}, {"assignment": "P–Zn stretch of Zn on C and P", "at": "Zn73", "share_percent": 63, "mixed_with": "motion of the slab's own bonds (32%)", "modes": 1, "harmonic_per_cm": {"r²SCAN+rVV10": 387, "rev-vdW-DF2": 367, "PBEsol": 379}, "harmonic_with_D_per_cm": 383, "bond_Å": {"r²SCAN+rVV10": 2.251, "rev-vdW-DF2": 2.272, "PBEsol": 2.249}, "force_constant_eV_per_Å2": 9.3}], "agreement": "rev-vdW-DF2's wavenumbers lie a mean 2.9% below r²SCAN+rVV10's, and it agrees on the order of 2 of 2 pairs of bands 20 to 200 cm⁻¹ apart. PBEsol's wavenumbers lie a mean 2.6% below r²SCAN+rVV10's, and it agrees on the order of 2 of 2 pairs of bands 20 to 200 cm⁻¹ apart.", "positions_Å": "P4 6.32 4.90 13.89; Zn73 5.81 4.25 15.98; C78 5.34 3.84 17.80; H79 5.83 4.52 18.49; H80 4.26 3.94 17.93; H81 5.62 2.82 18.03"}, "difference_spectrum": {"about": "r²SCAN+rVV10's harmonic spectrum of the moving groups alone, after the step less before, for a field along the normal, with Gaussian lines 20 cm⁻¹ wide at half height. These are its largest peaks above 950 cm⁻¹ that come from the bands given, each as the km/mol of one line of the same height. A band that only shifts makes a loss beside a gain, though one of the two can be too low or too weak to be listed. Gases aren't included. Nor are any groups that were held, whose intensities can change by as much or more, as an adsorbate screens or turns them.", "peaks": [{"per_cm": 3113, "gain": 1.4, "mostly": "antisymmetric C–H stretch of CH₃ on Zn"}, {"per_cm": 3018, "gain": 8.9, "mostly": "symmetric C–H stretch of CH₃ on Zn"}, {"per_cm": 2398, "loss": 1.8, "mostly": "P–H stretch of PH on Ga, In and P"}], "held_groups": "By PBEsol's forces in fields of ±0.1 V/Å, and with each bond as a local mode, the held bonds' stretches' summed normal intensity goes from 6 to 5 km/mol for 3 P–H."}, "run_times": ["r²SCAN+rVV10 relaxation in VASP, after a rough warm-up in PBEsol, 2 runs (72 to 76 atoms): 1,693 to 4,485 s each on 32 vCPUs (AMD EPYC, Intel Xeon).", "r²SCAN+rVV10 force constants and dipole derivatives by finite differences in VASP, after a rough warm-up in PBEsol, 3 runs (72 to 76 atoms): 3,238 to 9,873 s each on 32 vCPUs (AMD EPYC).", "r²SCAN+rVV10 forces in two fields along the normal in VASP, after a rough warm-up in PBEsol, 2 runs (72 to 76 atoms): 1,219 to 3,523 s each on 32 vCPUs (AMD EPYC, Intel Xeon).", "rev-vdW-DF2 relaxation in VASP, after a rough warm-up in PBEsol, 2 runs (72 to 76 atoms): 1,883 to 2,272 s each on 16 vCPUs (AMD EPYC).", "rev-vdW-DF2 force constants and dipole derivatives by finite differences in VASP, after a rough warm-up in PBEsol, 2 runs (72 to 76 atoms): 3,741 to 17,427 s each on 16 vCPUs (AMD EPYC, Intel Xeon).", "rev-vdW-DF2 forces in two fields along the normal in VASP, after a rough warm-up in PBEsol, 2 runs (72 to 76 atoms): 912 to 1,705 s each on 16 vCPUs (AMD EPYC, Intel Xeon).", "PBEsol relaxation in VASP, after a rough warm-up in PBEsol, 2 runs (72 to 76 atoms): 1,193 to 1,525 s each on 16 vCPUs (AMD EPYC, Intel Xeon).", "PBEsol force constants and dipole derivatives by finite differences in VASP, after a rough warm-up in PBEsol, 2 runs (72 to 76 atoms): 1,901 to 7,836 s each on 16 vCPUs (AMD EPYC, Intel Xeon).", "PBEsol Born charges by perturbation theory in VASP, after a rough warm-up in PBEsol, 2 runs (72 to 76 atoms): 6,305 to 7,065 s each on 16 vCPUs (AMD EPYC, Intel Xeon).", "PBEsol forces in two fields along the normal in VASP, after a rough warm-up in PBEsol, 2 runs (72 to 76 atoms): 710 to 754 s each on 16 vCPUs (AMD EPYC)."]}